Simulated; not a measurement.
{"formula": "TlPaGeO5", "space_group": "C2/c", "property": "lattice thermal conductivity", "of": {"temperature_K": 300}, "method": {"name": "harmonic phonons by finite displacements in r²SCAN", "program": "Our DFT code for the forces and phonopy 4.13 for the interpolation, with our own scripts for the force constants and sums", "known_error": "In our tests of r²SCAN, 11 of 136 crystals with a measured structure had an imaginary mode, and in 7 crystals whose lowest mode was at 20i to 73i cm⁻¹, VASP's lay within 9 cm⁻¹ of it."}, "notes": ["Wavevectors q are in the reciprocal axes of the conventional cell.", "The vibrations are calculated without spin–orbit coupling, which can shift them with such heavy atoms.", "The remaining notes are on the crystal's structure and ground state.", "Few compounds of Pa have been made, so a missing competing phase is likelier than usual.", "Where empty 5f levels set the gap, that in r²SCAN can be far narrower than a hybrid functional's, and we haven't tested it against measurement.", "With spin–orbit coupling a gap in r²SCAN is usually too narrow, so it needn't be nearer the real one than the gap without."], "structure": {"cell": {"a": 7.478, "b": 9.871, "c": 8.106, "beta": 115.86}, "sites": [["Tl", "4e", 0, 0.3319, 0.25], ["Pa", "4a", 0, 0, 0], ["Ge", "4e", 0, 0.688, 0.25], ["O", "4e", 0, 0.0617, 0.25], ["O", "8f", 0.0809, 0.2063, 0.6195], ["O", "8f", 0.1956, 0.4187, 0.8919]], "relaxed_in": "r²SCAN", "starting_structure": "a calculated one from the Alexandria database"}, "values": {"conductivity_W_per_m_K": null}, "ground_state": {"method": "r²SCAN", "program": "our DFT code", "energy_above_hull_meV_per_atom": 25, "magnetic_order": "none"}, "notes_on_the_results": {"notes": ["No conductivity was calculated, since the Boltzmann equation needs every phonon to be real.", "There are imaginary modes at 1 of the 7 wavevectors that were calculated. The lowest calculated mode is 18i cm⁻¹ at q = (0, 2/5, 0). It has 39% of its kinetic energy on Tl, 27% on Pa, 20% on O and 14% on Ge, and moves the atoms mostly along c. O moves furthest. So the crystal would probably distort at 0 K, unless zero-point motion prevents it. Heat can make such a structure stable, which harmonic phonons can't show. The interpolation between the waves goes down to 31i cm⁻¹, which may be its own error."]}, "run_times": {"this_property": ["Our DFT code, r²SCAN single point, 2 runs (16 atoms): 22 s (72 k-points) and 26 s (100 k-points) on 4 vCPUs (Intel Xeon).", "Our DFT code, r²SCAN single point, 136 runs: from 10 s (16 atoms, 72 k-points) to 2.2 min (80 atoms, 20 k-points) on 16 vCPUs (Intel Xeon), summing to 85 min.", "Our DFT code, r²SCAN DFPT permittivity and Born charges with their ground state (16 atoms, 63 k-points): 4.4 min on 16 vCPUs (Intel Xeon).", "phonopy, phonon spectrum and thermal properties from given force constants (16 atoms): 5 s on 4 vCPUs (AMD EPYC).", "phonopy, phonon density of states from given force constants (16 atoms): 3 s on 4 vCPUs (AMD EPYC).", "Together these used 24 vCPU-hours."]}}